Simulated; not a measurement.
{"formula": "BN", "space_group": "P6_3/mmc", "property": "effective masses", "method": {"name": "r²SCAN+rVV10 without spin–orbit coupling or phonons, as the bare bands' conductivity masses, averaged over each edge's carriers at 300 K", "program": "The DFT code and BoltzTraP2 26.3.1", "known_error": "In our tests against HSE06 with spin–orbit coupling, r²SCAN's mean masses were 8% off for the electrons of 12 semiconductors and 13% off for the holes of nine, which were mostly too light."}, "notes": ["A carrier's mass is the harmonic mean over directions.", "The distance to the next band is the least at one k-point, among the states within 0.1 eV of the edge.", "Coordinates of k are in the reciprocal axes of the conventional cell.", "The remaining notes are on the crystal's structure and ground state.", "A crystal with this formula and space group has been made, but this one began from another, predicted structure, and needn't have the same arrangement of atoms.", "The gap in r²SCAN+rVV10 is typically 20 to 30% too narrow, by our tests."], "structure": {"cell": {"a": 2.5, "c": 6.587}, "sites": [["B", "2b", 0, 0, 0.25], ["N", "2c", "1/3", "2/3", 0.25]], "relaxed_in": "r²SCAN+rVV10", "starting_structure": "a calculated one from the Alexandria database"}, "values": {"electron_mass_mₑ": 0.56, "electron_masses_by_direction_mₑ": {"in the ab plane": 0.5, "along c": 0.74}, "electron_density_of_states_mass_mₑ": 0.9, "effective_density_of_conduction_states_at_300_K_per_cm3": 2.1e+19, "conduction_bottom_at": "K", "distance_to_the_next_conduction_band_eV": 2.32, "hole_mass_mₑ": 1.3, "hole_masses_by_direction_mₑ": {"in the ab plane": 0.9, "along c": 12}, "hole_density_of_states_mass_mₑ": 6.4, "effective_density_of_valence_states_at_300_K_per_cm3": 4.1e+20, "valence_top_at": "near k = (0.31, 0.31, 0)", "distance_to_the_next_valence_band_eV": 0.0}, "ground_state": {"method": "r²SCAN+rVV10", "program": "dft", "energy_above_hull_meV_per_atom": 0, "magnetic_order": "none"}, "run_times": {"this_property": ["r²SCAN+rVV10 single point with band energies, 6 runs (4 atoms, 324 k-points): from 4 s (bands at 132 k-points) to 6 s (bands at 320 k-points) on 4 vCPUs (AMD EPYC), summing to 29 s.", "BoltzTraP2, band interpolation and Boltzmann transport (4 atoms, 3 bands, 522 irreducible k-points): 23 s on 4 vCPUs (AMD EPYC).", "Together these used 3.5 vCPU-minutes."]}}